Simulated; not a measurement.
{"formula": "K4BiF", "space_group": "Cmcm", "property": "Bader charges", "method": {"name": "r²SCAN+rVV10, with Bader's analysis of the density", "program": "our DFT code", "known_error": "In our tests on over 100 crystals, our DFT code's and VASP's mean charges of an element differed by 0.01 e in the median, and by about 0.3 e at most, in perchlorates, where our DFT code's match a calculation with all the electrons."}, "notes": ["Sites are numbered by element in the order of the structure's list, and are given only where an element's atoms differ by 0.05 e or more.", "A Bader charge is not an oxidation state: in a salt it's usually smaller, and in an alloy it also counts how the atoms share the space.", "Our own script averages the atoms' charges, and gives any maximum of the density on a bond between two like atoms of a non-metal or metalloid to those atoms.", "The values leave out spin–orbit coupling.", "The remaining notes are on the crystal's structure and ground state.", "The ground state's two gaps alone don't show whether spin–orbit coupling has inverted the bands.", "Without spin–orbit coupling, the gap in r²SCAN+rVV10 of a compound of Pb, Bi or Po can be far wider than the real one, as it is in PbTe and Bi₂Te₃.", "With spin–orbit coupling a gap in r²SCAN+rVV10 is usually too narrow, unless the bands are inverted, so it needn't be nearer the real one than the gap without."], "values": {"mean_charges_e": {"K": 0.74, "Bi": -2.06, "F": -0.89}, "charges_of_unlike_sites_e": {"K1": 0.78, "K2": 0.75, "K3": 0.71}, "mean_basin_volumes_Å3": {"K": 24.8, "Bi": 81.5, "F": 18.2}}, "structure": {"cell": {"a": 5.78, "b": 18.428, "c": 7.475}, "sites": [["K", "4a", 0, 0, 0], ["K", "4c", 0, 0.4239, 0.25], ["K", "8f", 0, 0.1893, 0.5017], ["Bi", "4c", 0, 0.6259, 0.25], ["F", "4c", 0, 0.9058, 0.25]], "relaxed_in": "r²SCAN+rVV10", "starting_structure": "a calculated one from the Alexandria database"}, "ground_state": {"method": "r²SCAN+rVV10", "program": "our DFT code", "energy_above_hull_meV_per_atom": 11, "magnetic_order": "none"}, "run_times": {"this_property": ["Our DFT code, r²SCAN+rVV10 single point with Bader charges (12 atoms, 120 k-points): 55 s on 4 vCPUs (Intel Xeon)."]}}